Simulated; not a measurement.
{"formula": "Sr6In2O", "space_group": "Fm-3m", "property": "phonon-limited electrical resistivity", "method": {"name": "An attempt at harmonic phonons and their coupling to the electrons by linear response in r²SCAN, without spin–orbit coupling", "program": "dft", "known_error": "In our tests, several metals that have been made had an imaginary phonon in PBEsol, and of the 48 that didn't, three had one in r²SCAN."}, "notes": ["The run wasn't on the structure given, but on the one to which it relaxes again in r²SCAN without moments.", "The remaining notes are on the crystal's structure and ground state.", "r²SCAN can give a metal moments that are too large, or that the real one lacks, and can choose the wrong order."], "structure": {"cell": {"a": 10.653}, "sites": [["Sr", "24e", 0.2403, 0, 0], ["In", "8c", 0.25, 0.25, 0.25], ["O", "4a", 0, 0, 0]], "relaxed_in": "r²SCAN", "starting_structure": "a calculated one from the Alexandria database"}, "values": {"resistivity_300K_microohm_cm": null}, "ground_state": {"method": "r²SCAN", "program": "dft", "energy_above_hull_meV_per_atom": 53, "magnetic_order": "ferromagnetic"}, "notes_on_the_results": {"notes": ["No value is given. The ground state has moments, which a run in PBEsol didn't keep, and this calculation is of the crystal without them.", "In r²SCAN it has an imaginary harmonic phonon, of 4.3i meV at Γ. The crystal may distort, or be held by its atoms' own motion, or the functional may be wrong. A mode this small can also come from too few k-points. Over the three modes of that frequency, Sr has 100% of the atoms' mean square displacement. Of the mean square motion between Sr and its nearest neighbours (O), nearly all is across the bonds."]}, "run_times": {"this_property": ["r²SCAN single point, 2 runs (9 atoms): 6 s (3×3×3 k-mesh) and 11 s (7×7×7 k-mesh) on 4 vCPUs (Intel Xeon).", "r²SCAN relaxation (9 atoms, 5×5×5 k-mesh, 4 steps): 12 s on 4 vCPUs (Intel Xeon).", "r²SCAN DFPT electron–phonon coupling with its ground state, Boltzmann resistivity and Eliashberg equations, stopped early after an imaginary phonon (9 atoms, 4×4×4 k-mesh, 2×2×2 q-mesh): 73 s on 16 vCPUs (Intel Xeon).", "Together these used 21 vCPU-minutes."]}}